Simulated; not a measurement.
{"formula": "CsPmCr2O8", "space_group": "P-3m1", "property": "refractive index and optical absorption", "method": {"name": "r²SCAN by independent particles, moved to HSE06's gap, without excitons, local fields, phonons or spin–orbit coupling", "program": "our DFT code", "known_error": "We have no test with 4f electrons held in the core, and in our tests on 54 other crystals with direct gaps over 1.2 eV, it missed the refractive index measured below the gap by 3% on average."}, "notes": ["The 4f electrons of Pm are held in the core, so every transition from or to them is missing, and the real crystal can absorb light below these onsets.", "The chromate ion also absorbs light below this gap, by an excitation within the ion, so the gap is no edge of absorption. The onsets and the Abbe number are then too high, and the index too low.", "The onsets share the error of HSE06's gap. We have no test on chromates, and in our tests on 35 oxides of other early transition metals with wide gaps, HSE06 lay 1.0 eV above the measured edge of absorption on average.", "The remaining notes are on the crystal's structure and ground state.", "Pm is calculated as trivalent, with its 4f electrons held in the core, so their moment and levels are left out. Its PAW file is pslibrary's, regenerated with an added f projector that was set by agreement with VASP.", "The gap in r²SCAN is usually too narrow, but the 4f levels that are left out, above all Pr's and Tb's, can really lie inside a wide gap, and make the real one narrower still."], "values": {"refractive_index_at_long_wavelengths": 1.85, "electronic_permittivity": 3.43, "refractive_index_at_589_nm": 1.92, "refractive_index_at_589_nm_by_polarisation": {"across c": 1.91, "along c": 1.93}, "birefringence_at_long_wavelengths": 0.029, "birefringence_at_589_nm": 0.025, "abbe_number": 17, "onset_of_direct_absorption_at_1_per_μm_eV": 4.17, "onset_above_band_gap_eV": 0.11, "onset_of_direct_absorption_at_10_per_μm_eV": 4.24, "direct_absorption_at_589_nm_per_μm": 0, "efficiency_of_an_ideal_solar_cell_0.5_μm_thick_by_direct_absorption_percent": 0.0}, "structure": {"cell": {"a": 5.84, "c": 8.333}, "sites": [["Cs", "1a", 0, 0, 0], ["Pm", "1b", 0, 0, 0.5], ["Cr", "2d", "1/3", "2/3", 0.2599], ["O", "2d", "1/3", "2/3", 0.0683], ["O", "6i", 0.179, 0.821, 0.325]], "relaxed_in": "r²SCAN", "starting_structure": "a calculated one from the Alexandria database"}, "ground_state": {"method": "r²SCAN", "program": "our DFT code", "energy_above_hull_meV_per_atom": 0, "magnetic_order_without_4f_moments": "none"}, "notes_on_the_results": {"notes": ["Every transition is moved up by 1.08 eV, which makes the least direct gap 4.07 eV, as in HSE06. That is also its band gap.", "The transition across r²SCAN's least direct gap, at Γ, is forbidden or nearly so: its Kane energy 2|p|²/m is under 0.01 eV. The first transition at that point whose mean Kane energy is 1 eV or more lies 0.13 eV higher.", "The polarisations' onsets lie close together: their spread, from where one reaches 1 per μm to where all do, is 0.02 eV.", "Up to 11 eV, the mean ε₂, smoothed by 0.1 eV, has peaks of 6.3 at 4.6 eV, 4.0 at 6.2 eV, 5.0 at 7.6 eV and 3.2 at 9.2 eV."]}, "run_times": {"this_property": ["Our DFT code, HSE06 single point with band energies (12 atoms, 48 k-points, bands at 4 k-points): 82 s on 16 vCPUs (Intel Xeon).", "Our DFT code, r²SCAN single point with independent-particle optics (12 atoms, 100 k-points, 111 bands, k·p interpolation between the k-points): 86 s on 4 vCPUs (Intel Xeon).", "Our DFT code, r²SCAN single point with independent-particle optics (12 atoms, 100 k-points, 1 k-point for the optics, 38 empty bands): 21 s on 4 vCPUs (Intel Xeon).", "Together these used 29 vCPU-minutes."]}}